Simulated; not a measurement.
{"formula": "Na2PdF4", "space_group": "P2_1/c", "property": "refractive index and optical absorption", "method": {"name": "r²SCAN by independent particles, moved to HSE06's gap, without excitons, local fields, phonons or spin–orbit coupling", "program": "dft", "known_error": "In our tests on 54 crystals with direct gaps over 1.2 eV, it missed the refractive index measured below the gap by 3% on average, while Abbe numbers were about a quarter too high, and absorption near the edge was often only half the measured."}, "notes": ["If this gap lies between the filled and the empty d levels of Pd, excitations within that shell can absorb light far below it.", "The onsets share the error of HSE06's gap. We have no test on such crystals, and in our tests on nine compounds of Pd, Pt or Ir without moments, none an oxide, fluoride or chloride, HSE06 missed the measured gap by 0.3 eV on average, either way.", "Coordinates of k are in the reciprocal axes of the conventional cell.", "The remaining notes are on the crystal's structure and ground state.", "In our tests on compounds of Rh, Ir, Pd, Pt or Au with oxygen or a halogen, the gap in r²SCAN was typically 30 to 50% narrower than HSE06's, which may itself be too wide."], "caution": "Some of these results are doubtful; see the notes after them.", "values": {"refractive_index_at_long_wavelengths": 1.54, "electronic_permittivity": 2.36, "refractive_index_at_589_nm": 1.55, "refractive_index_at_589_nm_by_polarisation": {"at 29° from a": 1.49, "at 33° from c": 1.58, "along b": 1.59}, "birefringence_at_long_wavelengths": 0.094, "birefringence_at_589_nm": 0.102, "abbe_number": 44, "onset_of_direct_absorption_at_1_per_μm_eV": 4.38, "onset_above_band_gap_eV": 0.74, "onset_of_direct_absorption_at_10_per_μm_eV": 7.26, "direct_absorption_at_589_nm_per_μm": 0, "efficiency_of_an_ideal_solar_cell_0.5_μm_thick_by_direct_absorption_percent": 0.2}, "structure": {"cell": {"a": 3.396, "b": 5.581, "c": 9.929, "beta": 93.99}, "sites": [["Na", "4e", 0.2795, 0.0437, 0.3488], ["Pd", "2a", 0, 0, 0], ["F", "4e", 0.2153, 0.1942, 0.5738], ["F", "4e", 0.2166, 0.6796, 0.661]], "relaxed_in": "r²SCAN", "starting_structure": "a calculated one from the Materials Project"}, "ground_state": {"method": "r²SCAN", "program": "dft", "energy_above_hull_meV_per_atom": 0, "magnetic_order": "none"}, "notes_on_the_results": {"notes": ["Every transition is moved up by 1.90 eV, which makes the least direct gap 3.68 eV, as in HSE06. The band gap in HSE06 is 3.64 eV, and without phonons nothing is absorbed between the two.", "The transition across r²SCAN's least direct gap, at a point near k = (0.5, 0.43, 0), is forbidden or nearly so: its Kane energy 2|p|²/m is under 0.01 eV. No transition at that point up to 3.0 eV higher has a mean Kane energy of 1 eV.", "Direct absorption that is under 1 per μm, but can still matter in a thick piece, begins at the least direct gap of 3.68 eV.", "Some polarisation reaches 1 per μm at 3.72 eV, but from 3.86 to 4.32 eV none does, and only at 4.52 eV do they all. The first polarisation lies perpendicular to the ab plane and the last at 3° from a, 89° apart. In between, the strongest absorption falls back to 0.68 per μm, at 4.09 eV.", "Up to 11 eV, the mean ε₂, smoothed, has peaks of 0.30 at 4.6 eV, 2.8 at 7.5 eV, 6.5 at 8.4 eV and 0.68 at 9.5 eV.", "The shift exceeds the gap that it corrects, so the strength of the absorption near the edge is uncertain.", "A weaker band lies below the main absorption, and the onset at 1 per μm may be either's.", "The remaining notes are on the crystal's structure and ground state.", "One compound that might be among its lowest competing phases, Na₁₇Pd₁₅F₄₈ (from the Materials Project, space group P1, with 160 atoms in its primitive cell), went uncalculated, so the energy above the hull may be too low."]}, "run_times": {"this_property": ["HSE06 single point with band energies (14 atoms, 48 k-points, bands at 5 k-points): 25 s on 16 vCPUs (AMD EPYC).", "r²SCAN single point with independent-particle optics, 2 runs (14 atoms, 84 k-points): 15 s (1 k-point for the optics, 31 empty bands) and 8.7 min (52 empty bands) on 4 vCPUs (AMD EPYC).", "Together these used 42 vCPU-minutes."]}}